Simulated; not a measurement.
{"formula": "C15H10ClNOS2", "space_group": "P-1", "property": "effective masses", "method": {"name": "r²SCAN+rVV10 without spin–orbit coupling or phonons, as the bare bands' conductivity masses, averaged over each edge's carriers at 300 K", "program": "The DFT code and BoltzTraP2 26.3.1"}, "notes": ["A carrier's mass is the harmonic mean over directions.", "The distance to the next band is the least at one k-point, among the states within 0.1 eV of the edge.", "A density-of-states mass gives the effective density of states at 300 K, and can lie under the conductivity mass where a band isn't parabolic.", "Values are capped at 50 mₑ. A heavier mass is only rough, and the interpolation's noise can make it far too light.", "Coordinates of k are in the reciprocal axes of the conventional cell.", "The remaining notes are on the crystal's structure and ground state.", "In a crystal of molecules, the gap in r²SCAN+rVV10 was typically 35 to 45% narrower than by G₀W₀ in our tests."], "values": {"electron_mass_mₑ": 11, "electron_masses_by_direction_mₑ": {"at 7° from a": 5.6, "at 13° from the normal to the ab plane": 19, "at 12° from the normal to the ac plane": 22}, "electron_density_of_states_mass_mₑ": 6.9, "effective_density_of_conduction_states_at_300_K_per_cm3": 4.6e+20, "conduction_bottom_at": "zone-boundary point k = (0, 0, 0.5)", "distance_to_the_next_conduction_band_eV": 0.1, "hole_mass_mₑ": 8.9, "hole_masses_by_direction_mₑ": {"along b": 3.5, "at 8° from [101]": 26, "at 22° from [10−1]": "over 50"}, "hole_density_of_states_mass_mₑ": 11, "effective_density_of_valence_states_at_300_K_per_cm3": 9.6e+20, "valence_top_at": "zone-boundary point k = (0, 0.5, 0)", "distance_to_the_next_valence_band_eV": 0.0}, "structure": {"cell": {"a": 8.046, "b": 7.914, "c": 10.525, "alpha": 91.27, "beta": 97.2, "gamma": 94.36}, "sites": [["C", "2i", 0.0042, 0.2261, 0.4986], ["C", "2i", 0.0865, 0.6328, 0.7372], ["C", "2i", 0.076, 0.406, 0.3254], ["C", "2i", 0.1184, 0.332, 0.4432], ["C", "2i", 0.1565, 0.8103, 0.5662], ["C", "2i", 0.1533, 0.9511, 0.1538], ["C", "2i", 0.2018, 0.7409, 0.6844], ["C", "2i", 0.195, 0.5274, 0.2681], ["C", "2i", 0.2091, 0.8665, 0.053], ["C", "2i", 0.2618, 0.9964, 0.2662], ["C", "2i", 0.2779, 0.3571, 0.0609], ["C", "2i", 0.3769, 0.8278, 0.0648], ["C", "2i", 0.3935, 0.2732, 0.9867], ["C", "2i", 0.428, 0.9576, 0.2809], ["C", "2i", 0.4858, 0.8737, 0.1793], ["H", "2i", 0.0411, 0.1729, 0.591], ["H", "2i", 0.0235, 0.9815, 0.1468], ["H", "2i", 0.1216, 0.5757, 0.8285], ["H", "2i", 0.1256, 0.8264, 0.9672], ["H", "2i", 0.1298, 0.5869, 0.1859], ["H", "2i", 0.2457, 0.8928, 0.5227], ["H", "2i", 0.2145, 0.0641, 0.3429], ["H", "2i", 0.2521, 0.6255, 0.3381], ["H", "2i", 0.3266, 0.7678, 0.7359], ["H", "2i", 0.4896, 0.0074, 0.6315], ["O", "2i", 0.132, 0.3707, 0.0181], ["N", "2i", 0.4497, 0.7445, 0.9734], ["S", "2i", 0.3172, 0.1915, 0.8335], ["S", "2i", 0.374, 0.4326, 0.2134], ["Cl", "2i", 0.3216, 0.3699, 0.5225]], "relaxed_in": "r²SCAN+rVV10", "starting_structure": "a measured one from the Crystallography Open Database"}, "ground_state": {"method": "r²SCAN+rVV10", "program": "dft", "energy_above_hull_meV_per_atom": 243, "magnetic_order": "none"}, "notes_on_the_results": {"notes": ["Holes, whose edge lies at the zone-boundary point k = (0, 0.5, 0): 3.51 mₑ along b, 26.0 at 8° from [101] and 68 at 22° from [10−1], with a harmonic mean of 8.88. Their density-of-states mass, with all bands and valleys, is 11.3 mₑ. At the edge's own wavevector, the next band lies 0.09 eV lower. Among the states within 0.1 eV of the edge, that vertical distance falls to zero.", "The remaining notes are on the crystal's structure and ground state.", "Its volume ends 7% smaller than in the measured structure from which it began. The calculation leaves out thermal and zero-point expansion."], "on_the_method": {"known_error": "We have no test on crystals of molecules or on bands as narrow as its electrons' and holes', whose masses depend strongly on the functional, and whose real carriers often hop as small polarons."}}, "run_times": {"this_property": ["r²SCAN+rVV10 single point with band energies, 6 runs (60 atoms, 18 k-points): from 17 s (bands at 1 k-point) to 2.1 min (bands at 320 k-points) on 16 vCPUs (Intel Xeon), summing to 6.4 min.", "BoltzTraP2, band interpolation and Boltzmann transport (60 atoms, 8 bands, 355 irreducible k-points): 6 s on 4 vCPUs (AMD EPYC).", "Together these used 1.7 vCPU-hours."]}}